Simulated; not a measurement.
{"material": "amorphous Si₄₉Se₅₁", "nominal_atomic_percent": {"Se": 51.0, "Si": 49.0}, "how_its_cells_were_made": "A learned potential (a NEP) cooled 6 melts of about 100 atoms (starting temperature 1200 K) at 0.7 K/ps, under 0.3 GPa, and another, PET-MAD, annealed them. VASP, in r²SCAN+rVV10 without spin, then relaxed each glass's atoms and volume at 0 K. The melts were cooled under a load, which was chosen to bring six trial glasses near their measured densities. So fast a quench leaves more disorder than a real glass has, and the composition may really crystallise or unmix.", "cell": "Number 4 of 6. One cell's values scatter about the glass's.", "atoms_in_the_cell": {"Se": 51, "Si": 49}, "structure": {"method": "A learned potential's quench, last relaxed in r²SCAN+rVV10 by our DFT code.", "cubic_cell_side_angstrom": 14.079, "positions_angstrom": {"Se": [[4.49, 0.64, 11.27], [6.34, 13.75, 5.0], [5.5, 1.85, 0.47], [7.25, 5.72, 10.81], [9.98, 8.06, 12.06], [2.22, 5.83, 10.87], [13.24, 5.01, 9.35], [11.68, 2.76, 6.6], [11.79, 9.0, 9.11], [13.16, 13.52, 12.95], [2.51, 13.54, 4.38], [0.89, 0.29, 10.0], [7.74, 1.79, 10.23], [3.02, 11.59, 9.56], [11.49, 12.51, 4.4], [0.39, 11.87, 2.35], [7.65, 6.64, 0.51], [0.53, 11.99, 6.95], [11.5, 1.26, 10.14], [5.03, 5.88, 7.64], [4.97, 8.2, 12.08], [5.29, 9.33, 6.74], [0.85, 2.54, 2.65], [11.37, 9.91, 0.84], [0.19, 8.39, 1.89], [2.59, 13.98, 0.62], [4.69, 10.93, 3.17], [4.52, 7.78, 1.5], [0.18, 5.79, 5.31], [7.79, 13.23, 12.61], [1.4, 8.4, 8.03], [9.14, 13.26, 6.8], [9.05, 1.96, 3.65], [12.84, 9.27, 5.47], [13.0, 6.44, 12.83], [6.41, 12.7, 9.27], [4.92, 4.69, 13.06], [8.43, 11.64, 2.63], [4.21, 2.54, 4.12], [1.88, 5.68, 0.75], [9.11, 10.35, 9.2], [9.78, 7.66, 3.98], [6.72, 5.12, 4.13], [10.34, 4.23, 11.84], [7.91, 3.45, 6.87], [4.38, 11.12, 13.21], [1.86, 8.77, 12.66], [11.24, 4.74, 2.3], [1.2, 2.2, 6.41], [1.85, 2.72, 12.9], [10.61, 1.56, 0.45]], "Si": [[6.58, 7.88, 10.57], [12.75, 13.23, 6.28], [11.86, 12.06, 11.59], [5.43, 11.7, 1.04], [6.67, 11.62, 4.12], [7.31, 10.36, 0.98], [6.8, 8.23, 2.14], [10.5, 5.46, 4.4], [9.9, 6.24, 8.61], [4.54, 0.29, 3.76], [10.58, 11.55, 13.5], [0.66, 7.39, 14.0], [12.09, 6.34, 7.87], [13.72, 7.56, 6.72], [7.26, 10.29, 6.0], [10.61, 13.21, 9.89], [2.1, 1.71, 4.4], [14.01, 8.71, 9.79], [3.69, 1.45, 13.24], [0.8, 12.2, 9.21], [0.67, 10.74, 12.96], [13.31, 1.33, 5.66], [7.8, 11.68, 7.81], [6.18, 7.82, 8.23], [11.24, 9.94, 7.0], [6.9, 5.56, 6.38], [9.84, 4.01, 8.1], [5.55, 6.8, 13.85], [9.78, 2.8, 10.08], [13.07, 1.39, 3.34], [12.16, 4.98, 6.0], [9.25, 8.85, 5.96], [9.48, 6.13, 10.86], [8.66, 3.96, 4.65], [12.68, 13.27, 2.58], [13.59, 10.34, 0.91], [2.44, 12.29, 13.07], [8.35, 11.02, 13.02], [2.68, 13.36, 10.99], [11.48, 13.5, 0.52], [8.27, 7.24, 7.33], [2.68, 4.86, 12.88], [13.75, 10.84, 10.82], [4.86, 13.94, 1.47], [11.07, 12.34, 7.67], [8.3, 9.39, 11.23], [11.04, 2.44, 2.55], [0.01, 6.56, 10.81], [8.25, 13.63, 10.4]]}}, "density": {"method": "The volume that VASP's r²SCAN+rVV10 gave after the learned potential's quench.", "known_error": "It was about 4% under the measured density in 32 chalcogenide glasses and films.", "g_per_cm3": 3.22}, "thermal_conductivity": {"method": "Calculated by the harmonic theory of Allen and Feldman, in r²SCAN+rVV10 without spin, by our plane-wave PAW DFT code. That relaxed the cell's atoms again at its volume, to 0.003 eV/Å, and found its force constants by perturbation theory, at 300 eV and Γ. They were interpolated to 4×4×4 wavevectors, with the long-ranged forces of the Born charges. A mode's diffusivity sums its couplings to the others by the heat flux, and we gave that sum's delta function a Gaussian's standard deviation of 0.6 meV, which is four spacings of the lower half of the modes. The modes have Bose–Einstein statistics, and the structure is frozen at every temperature. Anharmonicity, the long free paths of sound waves, any electrons' heat and a film's interfaces are left out.", "known_error": "It usually reads low, and it failed its check on changes. For about 35 chalcogenide glasses and films at room temperature, it gave a median of about 0.75 of the measured value, and 0.6 to 1.15 for eight in ten. Most bulk selenides read about 0.7, as did Ge₂Sb₂Te₅, the best-measured film, while one laboratory's films and two Te-rich glasses mostly read high. It followed the changes among bulk Ge–Ga–Se glasses, but among like tellurides it did worse than assuming none. Other temperatures are unchecked, and many such glasses soften or crystallise below 600 K.", "at_300_k_w_per_m_k": 0.183, "along_x_y_and_z_at_300_k_w_per_m_k": [0.149, 0.227, 0.172], "by_temperature_w_per_m_k": {"100 K": 0.141, "150 K": 0.16, "200 K": 0.171, "250 K": 0.178, "300 K": 0.183, "400 K": 0.188, "500 K": 0.19, "600 K": 0.191}}, "dielectric_response": {"method": "Perturbation theory in r²SCAN+rVV10 by our DFT code, on one shifted k-point, with the ions' part from the harmonic modes at Γ. One soft mode can dominate that part in a cell.", "known_error": "These weren't checked against measurements, and defect levels in a quenched cell's gap can inflate them. In 99 chalcogenide cells the electronic constant was a median 6% above that of a method in VASP, and the static one 9%.", "electronic_dielectric_constant": 6.99, "static_dielectric_constant": 9.32, "mean_born_charges_e": {"Se": -1.29, "Si": 1.34}}, "run_times": ["r²SCAN+rVV10 relaxation, perturbation theory with a field and Allen–Feldman sums in our DFT code (100 atoms): 698 s on 16 vCPUs (AMD EPYC)."]}